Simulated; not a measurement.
{"formula": "SrAu2GeSe2S2", "space_group": "C2", "property": "relaxed structure and formation energy", "method": {"name": "r²SCAN+rVV10", "program": "our DFT code"}, "notes": ["The values with spin–orbit coupling rest on a further run, with no atom moved. All the others leave it out. In our tests on six compounds, our DFT code and VASP differed by 0.01 eV per atom on average in the coupling's effect on the formation energy.", "The hull is built from a list of measured and predicted phases of these elements, in the same method. Most of those were relaxed by a learned potential and then loosely by DFT, which in a few left the potential's cell as it was.", "In our tests the cohesive energies of 22 transition metals missed by 0.4 eV per atom on average, and a compound carries its elements' errors in proportion.", "A label such as Au1 counts that element's sites, in the structure's order.", "Our list of phases has no other structure of this formula, so none was compared."], "caution": "Some of these results are doubtful; see the notes after them.", "structure": {"cell": {"a": 10.358, "b": 7.616, "c": 6.485, "beta": 128.1}, "sites": [["Sr", "2a", 0, 0, 0], ["Au", "2b", 0, 0.3077, 0.5], ["Au", "2b", 0, 0.694, 0.5], ["Ge", "2a", 0, 0.5133, 0], ["Se", "4c", 0.1757, 0.3285, 0.9761], ["S", "4c", 0.1581, 0.6838, 0.3571]], "relaxed_in": "r²SCAN+rVV10", "before_relaxation": {"source": "a calculated one from the Open Quantum Materials Database", "space_group": "C2", "cell": {"a": 10.616, "b": 7.717, "c": 6.552, "beta": 127.23}, "sites": [["Sr", "2a", 0, 0, 0], ["Au", "2b", 0, 0.3068, 0.5], ["Au", "2b", 0, 0.6978, 0.5], ["Ge", "2a", 0, 0.5156, 0], ["Se", "4c", 0.1708, 0.3274, 0.9715], ["S", "4c", 0.152, 0.6889, 0.3494]]}}, "values": {"formation_energy_eV_per_atom": -0.748, "energy_above_hull_meV_per_atom": 55, "cohesive_energy_eV_per_atom": 3.9, "band_gap_eV": 0.98, "gap_is_direct": false, "least_direct_gap_eV": 1.09, "density_g_per_cm3": 6.4, "volume_Å3_per_atom": 25.16, "magnetic_order": "none", "formation_energy_with_spin_orbit_eV_per_atom": -0.736, "band_gap_with_spin_orbit_eV": 0.93, "least_direct_gap_with_spin_orbit_eV": 1.05, "dimensions_of_bonding": 3, "is_polar": true, "nearest_neighbours_Å": {"Ge–S": 2.25, "Au–S": 2.33, "Ge–Se": 2.38, "Au–Se": 2.44, "Sr–S": 3.03}, "neighbours": {"Sr": "4 S (2 at 3.03 and 2 at 3.70 Å), 4 Se (2 at 3.15 and 2 at 3.52 Å) and 1 Ge at 3.71 Å", "Au1": "2 Se at 2.44 Å (173° apart), 1 Au at 2.94 Å and 2 S at 3.20 Å [AuSe₂S₂, with angles of 80, 102, 146 and 173°; 2 more S at 3.69 Å]", "Au2": "2 S at 2.33 Å (176° apart), 1 Au at 2.94 Å and 2 Se at 3.13 Å [AuS₂Se₂, with angles of 84, 97, 142 and 176°; 2 more Se at 3.70 Å]", "Ge": "2 S at 2.25 Å and 2 Se at 2.38 Å [GeS₂Se₂ tetrahedron]", "Se": "1 Ge at 2.38 Å, 2 Au at 2.44 and 3.13 Å and 2 Sr at 3.15 and 3.52 Å", "S": "1 Ge at 2.25 Å, 2 Au at 2.33 and 3.20 Å and 2 Sr at 3.03 and 3.70 Å"}, "shortest_distances_of_other_pairs_Å": {"Au–Ge": 3.52, "Sr–Au": 3.99}, "lowest_mixture_of_other_formulas": [{"formula": "Sr2GeS4", "space_group": "P2_1/m", "share_of_atoms": 0.438, "formation_energy_eV_per_atom": -1.655, "structure_is_from": "the Materials Project"}, {"formula": "AuSe", "space_group": "C2/m", "share_of_atoms": 0.25, "formation_energy_eV_per_atom": -0.088, "structure_is_from": "the Materials Project"}, {"formula": "GeSe2", "space_group": "I-42d", "share_of_atoms": 0.188, "formation_energy_eV_per_atom": -0.301, "structure_is_from": "the Materials Project"}, {"formula": "Au", "share_of_atoms": 0.125}], "energy_above_that_mixture_meV_per_atom": 55}, "notes_on_the_results": {"notes": ["A learned potential took the relaxation's first steps, and DFT finished it. Its relaxation looked for no distortion of lower symmetry, except any that an order of spins or orbitals brings. A separate calculation of its harmonic phonons, in the same method, gave an imaginary mode. That may mean that the crystal would distort at 0 K. These values are for the structure as given.", "Through its 4 Se and 4 S, Sr shares edges with 8 Au and 2 Ge, and corners with 8 Sr and 4 Ge. Through its 2 Se and 2 S, each Au shares edges with 4 Sr, and corners with 4 Au (Au–S/Se–Au 143 to 145°) and 4 Ge. Through its 2 Se and 2 S, Ge shares edges with 2 Sr, and corners with 4 Sr and 8 Au.", "The formation energy is relative to fcc Sr (ferromagnetic in r²SCAN+rVV10, unlike the real metal; the moments lower that metal by about 8 meV per Sr atom), fcc Au, diamond Ge, trigonal Se and orthorhombic S₈.", "No moments survive from a start with parallel spins.", "The band gap is indirect, from the zone-boundary point k = (1, 0, 0) to Γ. The least direct gap lies at the zone-boundary point k = (1, 0, 0). Here k is in the reciprocal axes of the conventional cell.", "At its size, the gap in r²SCAN+rVV10 is typically 20 to 40% too narrow, by our tests, and can be under half the real one."], "on_the_method": {"known_error": "On compounds with a large volume per atom in our tests, it missed measured formation enthalpies by 0.06 eV per atom and volumes by 1.7% on average. Its competing phases and elements may have used any of our builds. Put on one zero, their energies agreed within 0.13 meV per atom in nine of ten, but about one magnetic run in fifty ended in another state."}}, "run_times": {"relaxation_and_ground_state": ["The learned potential PET-MAD, first guess at the structure, which DFT may not use (8 atoms): 13 s on 4 vCPUs (AMD EPYC).", "Our DFT code, r²SCAN+rVV10 single point, 3 runs (8 atoms): from 12 s (60 k-points) to 28 s (192 k-points) on 4 vCPUs (AMD EPYC), summing to 57 s.", "Our DFT code, r²SCAN+rVV10 relaxation (8 atoms, 45 k-points, 7 steps): 21 s on 4 vCPUs (AMD EPYC).", "Our DFT code, r²SCAN+rVV10 single point with band energies (8 atoms, 108 k-points, bands at 187 k-points): 19 s on 16 vCPUs (AMD EPYC).", "Our DFT code, r²SCAN+rVV10 single point with band energies (8 atoms, 108 k-points, bands at 10 k-points): 18 s on 4 vCPUs (AMD EPYC).", "Our DFT code, r²SCAN+rVV10+SOC single point with band energies (8 atoms, 60 k-points, bands at 10 k-points): 12 s on 16 vCPUs (AMD EPYC).", "Together these used 16 vCPU-minutes."]}}